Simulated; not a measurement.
{"formula": "Y2Pt2O7", "space_group": "Fd-3m", "property": "Seebeck coefficient against doping and temperature", "of": {"carriers": "electrons"}, "method": {"name": "Boltzmann equation at a constant relaxation time, on r²SCAN's bands with spin–orbit coupling", "program": "The DFT code and BoltzTraP2 26.3.1", "known_error": "In our only tests with gaps over 1 eV in r²SCAN, on three oxides and TiCoSb, whose gaps reach 2.2 eV, it fell short of all 14 measured coefficients, typically by a third."}, "notes": ["BoltzTraP2 interpolated the bands from 34 k-points that symmetry leaves distinct, and misses further points near the edges by about 1 meV.", "Each mass is that of one parabolic band with as many electrons and the same conductivity or Seebeck coefficient.", "While one sign of carrier conducts, the coefficient depends on how the relaxation time changes with energy, and not on its length. The second set of values has scattering in proportion to the density of states, which in doped crystals missed measurements by more, nearly always falling short, and sometimes had the wrong sign.", "The highest power factor is sought among the dopings of 10¹⁷ to 10²¹ per cm³ that give the coefficient the carriers' own sign, and leave the Fermi level within 0.5 eV of the gap.", "Doping only moves the Fermi level in the static crystal's bands, which is crude at 10²¹ per cm³. Phonon drag and polarons are left out, and whether the crystal can be so doped or so heated isn't calculated.", "The remaining notes are on the crystal's structure and ground state.", "In our tests on compounds of Rh, Ir, Pd, Pt or Au with oxygen or a halogen, the gap in r²SCAN was typically 30 to 50% narrower than HSE06's, which may itself be too wide."], "caution": "Some of these results are doubtful; see the notes after them.", "structure": {"origin_choice": 2, "cell": {"a": 10.185}, "sites": [["Y", "16c", 0, 0, 0], ["Pt", "16d", 0.5, 0.5, 0.5], ["O", "8a", 0.125, 0.125, 0.125], ["O", "48f", 0.4102, 0.125, 0.125]], "relaxed_in": "r²SCAN", "starting_structure": "a calculated one from the Materials Project"}, "values": {"net_doping_per_cm3": [1e+18, 1e+19, 1e+20, 1e+21], "seebeck_coefficient_microvolt_per_K": {"300 K": [-568, -371, -184, -53], "600 K": [-658, -460, -266, -98], "900 K": [-709, -511, -314, -133]}, "seebeck_coefficient_with_scattering_by_density_of_states_microvolt_per_K": {"300 K": [-516, -320, -141, -24], "600 K": [-605, -407, -214, -51], "900 K": [-652, -454, -258, -77]}, "conductivity_over_relaxation_time_1e18_per_ohm_m_s": {"300 K": [0.024, 0.24, 2.4, 21], "600 K": [0.022, 0.22, 2.2, 19], "900 K": [0.02, 0.2, 2.0, 17]}, "undoped_seebeck_coefficient_microvolt_per_K": {"900 K": -784}, "undoped_seebeck_coefficient_with_scattering_by_density_of_states_microvolt_per_K": {"900 K": -954}, "undoped_conductivity_over_relaxation_time_1e18_per_ohm_m_s": {"900 K": 0.00034}, "undoped_carriers_of_each_sign_per_cm3": {"900 K": 1.5e+16}, "fermi_level_above_the_conduction_band_bottom_eV": {"300 K": [-0.11, -0.05, 0.03, 0.19], "600 K": [-0.27, -0.15, -0.02, 0.17], "900 K": [-0.46, -0.28, -0.09, 0.14]}, "conductivity_mass_in_electron_masses": {"300 K": [1.2, 1.2, 1.2, 1.4], "600 K": [1.3, 1.3, 1.3, 1.5], "900 K": [1.4, 1.4, 1.4, 1.6]}, "seebeck_mass_in_electron_masses": {"300 K": [1.8, 1.8, 1.8, 1.8], "600 K": [1.8, 1.8, 1.8, 1.8], "900 K": [1.8, 1.8, 1.8, 1.7]}, "highest_power_factor_over_relaxation_time_1e10_W_per_m_K2_s": {"300 K": 8.5, "600 K": 21, "900 K": 32}, "doping_at_that_power_factor_per_cm3": {"300 K": 2e+20, "600 K": 4e+20, "900 K": 6e+20}, "seebeck_coefficient_at_that_power_factor_microvolt_per_K": {"300 K": -135, "600 K": -150, "900 K": -166}, "gap_of_these_bands_eV": 1.75}, "ground_state": {"method": "r²SCAN", "program": "dft", "energy_above_hull_meV_per_atom": 0, "magnetic_order": "none"}, "notes_on_the_results": {"notes": ["The bands have a gap of 1.75 eV, against a gap of 1.82 eV without spin–orbit coupling.", "Within 0.3 eV of their bottom, the conduction bands have minima at Γ (one valley, shared by 2 bands).", "The undoped values hang on the gap, and the coefficient above all on the assumption that electrons and holes have the same relaxation time. At 900 K they hold only for a perfect crystal, since a real one's defects can outnumber so few carriers. At 900 K the coefficient can be tens of μV/K off, since the sums count no state over 18 kT from the Fermi level. At 300 and 600 K the gap is too wide for the sums to give them."]}, "run_times": {"this_property": ["r²SCAN+SOC single point with band energies, 3 runs (22 atoms, 4×4×4 k-mesh): from 6 s (bands at 5 k-points) to 51 s (bands at 59 k-points) on 16 vCPUs, summing to 82 s.", "BoltzTraP2, band interpolation and Boltzmann transport (22 atoms, 13 bands, 34 irreducible k-points): 5 s on 4 vCPUs (Intel Xeon).", "BoltzTraP2, band interpolation and search for valleys (22 atoms, 13 bands, 34 irreducible k-points): 2 s on 4 vCPUs (Intel Xeon).", "Together these used 22 vCPU-minutes."]}}